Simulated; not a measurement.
{"step": "OOH* → OH* + O*", "face": "Ru(0001)", "about": "Part of a network of reactions for the thermal atomic layer deposition of Ru on itself. The slab was cut from the crystal at rev-vdW-DF2's lattice (a = 2.711, c = 4.276 Å), and is 6.4 Å thick, with its lowest 50% of atoms held. In rev-vdW-DF2's tests of this slab with Cl, CO and an adatom, a finer k-mesh than the energies' moved an energy of adsorption by up to 0.01 eV (0.5%), a wider cell (where the site was the same) by 0.01 eV (0.6%), and more held layers by 0.07 eV (3.3%), where the percentages are of those energies' mean size.", "method": "Plane-wave PAW DFT in our DFT code. rev-vdW-DF2 made the structures and vibrations, from starts that learned potentials proposed, and r²SCAN+rVV10, optB88-vdW and RPBE are single points on those structures. optB88-vdW is close kin to rev-vdW-DF2, so their agreement shows little, and RPBE has no dispersion, so it binds large fragments too weakly. A star marks what is adsorbed. Each fragment is alone in its cell on a clean face, where a film that grows is crowded and rough. Energies are electronic, with no zero-point energy unless they say so. The slab is Ru64, with its lowest 32 atoms held, in a cell of 1.02 nm² by 22.5 Å, with a dipole correction. Its k-mesh is 2×2 shifted for structures and 3×3 shifted for energies, which are extrapolated from a Gaussian smearing of 0.2 eV. Each energy had a search for lower electronic states. rev-vdW-DF2's also tested for a magnet, and the other methods have spin only where it found one. Wavenumbers are with the slab held still, so by the reduced mass the stretch of a bond to one of its atoms is too low, by up to about half where that atom is much the lighter. Reactants and products are each at their lowest found, and apart, from runs that aren't among those timed here. Atoms count as bonded within 1.22 times the sum of their covalent radii plus 0.1 Å, and hollows of different stacking aren't told apart.", "search": "The learned potential PET-MAD began 18 scans and 40 guesses with the bonds half made, and refined the lowest, which it also tried at 24 other places. Another learned potential climbed from 32 copies of the lowest tops. A second search began from a low pose of OOH* that DFT had relaxed, and DFT also tried pulling that apart. DFT tried 2 of the lowest paths, and a lower one may exist. Moves between sites and conformers are taken to be faster than the step. One calculator jumped between all these structures, which is the likely cause of any warning on its trajectory's energy.", "known_errors": ["Against 15 barriers of small molecules on Ru, Rh, Ir and NiAl, derived from measurements (three are those of functionals that match molecular beams, one of them RPBE), the mean absolute error was 0.41 eV (46% of the mean size) in rev-vdW-DF2, 0.50 (55%) in r²SCAN+rVV10, 0.35 (39%) in optB88-vdW and 0.16 (18%) in RPBE. On average rev-vdW-DF2 put the 7 from the gas 0.56 eV (77%) too low, the 5 splittings on the surface 0.29 eV (31%) too low and the 3 recombinations 0.28 eV (22%) too high. In rev-vdW-DF2, 29 differences between them of over 0.2 eV (0.87 on average) were 58% off, and 86% had the right sign. So rev-vdW-DF2 missed our pass mark (0.2 eV and 25%, with differences under 50% off and 85% right in sign). RPBE met it. Trends between faces are barely tested. No measured case had a halogen, a precursor or a large ligand, or was on Mo or a silicide.", "A random 162 steps were searched again on PET-MAD alone, about three times as hard and from another seed. In rev-vdW-DF2 its top was over 0.1 eV lower (about 14% of a typical barrier) in 24, and that much higher in 11. Only 10 of the lower ones were converged saddles that lead to the products, and those were at most 0.5 eV lower.", "As a test of the program alone, VASP made r²SCAN+rVV10 single points on the same structures for 1099 steps of smaller fragments without spin. Its barriers differed from our DFT code's by a mean 0.004 eV (0.6% of their mean size), and by at most 0.03."], "outcome": "In DFT a rough band between a minimum of the reactants and one of the products showed no saddle above both, so the top is the highest minimum on it.", "top_above_the_reactants_eV": {"rev-vdW-DF2": 0.0, "r²SCAN+rVV10": 0.0, "optB88-vdW": 0.0, "RPBE": 0.0, "range": "0.00 eV, of values near zero (0.00 eV without RPBE)"}, "reaction_energy_eV": {"rev-vdW-DF2": -3.78, "r²SCAN+rVV10": -4.2, "optB88-vdW": -3.74, "RPBE": -3.4, "range": "0.80 eV, 21% of their mean size (0.46 eV without RPBE)", "signs": "agree"}, "rates": {"about": "By transition-state theory, at kT/h over the highest in free energy of the top and the two sides, with no tunnelling, diffusion or count of equivalent paths. Where two fragments meet, a constant is per site, and is to be multiplied by both coverages. The adsorbate's atoms vibrate harmonically on a rigid slab, with imaginary modes and those under 50 cm⁻¹ raised to that, which understates the entropy of what is loosely bound.", "°C": [200, 300, 400], "forward": {"rev-vdW-DF2_zero_point_change_to_the_top_eV": 0.0, "rev-vdW-DF2_prefactor_over_the_top_at_300_°C_per_s": "1.1e+13", "log10_rate_constant_per_s": {"rev-vdW-DF2": [12.9, 13.0, 13.1], "r²SCAN+rVV10": [12.9, 13.0, 13.1], "optB88-vdW": [12.9, 13.0, 13.1], "RPBE": [12.9, 13.0, 13.1], "range": [0.0, 0.0, 0.0], "range_without_RPBE": [0.0, 0.0, 0.0]}}, "backward": {"rev-vdW-DF2_zero_point_change_to_the_top_eV": -0.04, "rev-vdW-DF2_prefactor_over_the_top_at_300_°C_per_s": "8.4e+14", "log10_rate_constant_per_s": {"rev-vdW-DF2": [-25.1, -18.0, -13.0], "r²SCAN+rVV10": [-29.5, -21.6, -16.0], "optB88-vdW": [-24.7, -17.6, -12.7], "RPBE": [-21.0, -14.6, -10.1], "range": [8.5, 7.0, 5.9], "range_without_RPBE": [4.8, 4.0, 3.3]}}}, "in_rev-vdW-DF2": {"apart": {"OOH*": "O to 3 Ru", "OH*": "O to 3 Ru", "O*": "O to 3 Ru"}, "along_the_path": {"before": {"eV_against_the_top_on_the_structures_mesh": 0.0, "parting_O1–O2_Å": 1.7, "bonded": "O to 3 Ru"}, "top": {"eV_against_the_top_on_the_structures_mesh": 0.0, "parting_O1–O2_Å": 1.7, "bonded": "O to 3 Ru"}, "after": {"eV_against_the_top_on_the_structures_mesh": -3.29, "parting_O1–O2_Å": 3.23, "bonded": "O to 3 Ru (×2)"}}, "at_the_top": {"bonds_to_the_slab_Å": {"O1–Ru(s)": [2.08, 2.08, 2.1]}, "own_bonds_Å": {"O2–H3": 0.98}, "bader_charge_e": -0.75, "bader_charges_e": {"O1": -0.65, "O2": -0.62, "H3": 0.53}, "work_function_eV": {"clean": 5.3, "with_it": 5.47}, "d_band_centre_of_the_bonded_atoms_when_clean_eV": -1.46, "largest_move_of_a_slab_atom_Å": 0.05, "wavenumbers_cm-1": "32 66 86 174 312 327 346 1007 3610", "structure_Å": "O1 0.00 0.00 1.42; O2 0.11 0.15 3.11; H3 -0.72 -0.33 3.31; Ru(s) 0.00 -1.58 0.04; Ru(s) -1.36 0.77 0.04; Ru(s) 1.34 0.76 0.03"}}, "run_times": ["a search for a fragment's poses with the learned potential PET-MAD (67 atoms): 261 s on 16 vCPUs (AMD EPYC).", "a search for a step's saddles with the learned potential PET-MAD, 2 runs (67 atoms): 757 to 839 s each on 16 vCPUs (AMD EPYC).", "rev-vdW-DF2 search for a saddle and its ends in our DFT code, with the learned potential PET-MAD choosing the steps, 4 runs (67 atoms): 110 to 1,961 s each on 16 vCPUs (AMD EPYC).", "rev-vdW-DF2 relaxation of a slab in our DFT code (64 atoms): 29 s on 16 vCPUs (AMD EPYC).", "rev-vdW-DF2 single point on a slab in our DFT code, with a search for lower electronic states, 3 runs (64 to 67 atoms): 16 to 328 s each on 16 vCPUs (AMD EPYC).", "r²SCAN+rVV10 single point on a slab in our DFT code, with a search for lower electronic states, 2 runs (64 to 67 atoms): 130 to 198 s each on 16 vCPUs (AMD EPYC).", "optB88-vdW single point on a slab in our DFT code, with a search for lower electronic states, 2 runs (64 to 67 atoms): 32 to 61 s each on 16 vCPUs (AMD EPYC).", "RPBE single point on a slab in our DFT code, with a search for lower electronic states, 2 runs (64 to 67 atoms): 24 to 50 s each on 16 vCPUs (AMD EPYC).", "searches for saddles and their ends with a learned potential, and not DFT (67 atoms): 19 s on one shared H100.", "rev-vdW-DF2 force constants of an adsorbate by finite differences in our DFT code (67 atoms): 224 s on 16 vCPUs (AMD EPYC)."]}